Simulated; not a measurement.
{"formula": "Hf2Co3Si", "space_group": "P6_3/mmc", "property": "electric field gradients and quadrupole couplings", "method": {"name": "r²SCAN", "program": "dft", "known_error": "In our tests on 74 crystals, 83 quadrupole couplings of various elements lay typically 10% from the measured ones, and within 25% four times in five, though small ones can be far off."}, "notes": ["The gradients are for atoms at rest. Vzz is the tensor's principal value of largest size. A coupling is the size of eQVzz/h, for the isotope's tabulated quadrupole moment Q (Stone, IAEA, INDC(NDS)-0833, 2021).", "Spin–orbit coupling is left out, which can move the gradients at and beside Hf. In our tests it moved some heavy elements' by next to nothing, and Bi's in Bi₂Se₃ by over half.", "The remaining notes are on the crystal's structure and ground state.", "r²SCAN puts the magnetic metals Cr, Fe and Co too low in energy beside many of their compounds, so one that has been made can seem unstable, most of all where that element is among its competing phases."], "caution": "Some of these results are doubtful; see the notes after them.", "values": {"sites": {"Hf": {"Vzz_1e21_V_per_m2": 5.65, "asymmetry": 0.0, "isotope": "177Hf", "quadrupole_coupling_size_MHz": 460, "highest_NQR_line_MHz": 98.6}, "Co": {"Vzz_1e21_V_per_m2": -1.47, "asymmetry": 0.88, "Vzz_axis": "at right angles to c", "isotope": "59Co", "quadrupole_coupling_size_MHz": 15.0, "highest_NQR_line_MHz": 2.94}, "Si": {"Vzz_1e21_V_per_m2": -1.81, "asymmetry": 0.0}}}, "structure": {"cell": {"a": 4.963, "c": 7.511}, "sites": [["Hf", "4f", "1/3", "2/3", 0.06], ["Co", "6h", 0.8315, 0.663, 0.25], ["Si", "2a", 0, 0, 0]], "relaxed_in": "r²SCAN", "starting_structure": "a calculated one from the Open Quantum Materials Database"}, "ground_state": {"method": "r²SCAN", "program": "dft", "energy_above_hull_meV_per_atom": 41, "magnetic_order": "none"}, "notes_on_the_results": {"notes": ["By Löwdin's projections, Co's d orbitals hold 7.92 electrons, and dxy + dx²−y² − (dxz + dyz)/2 − dz² is +0.08, with z along the axis of Vzz. These counts move charge from anions to cations, so they compare only between sites with like neighbours, and to about 0.03 electron. A positive imbalance makes Vzz more positive, but uneven p orbitals, which aren't counted, often outweigh it.", "At Hf and Si, a coarser mesh of k-points may change the gradient by up to a quarter, or by 0.04 × 10²¹ V/m² where it is small.", "Where the asymmetry is near 1, Vzz's sign and axis say little."]}, "run_times": {"this_property": ["r²SCAN single point with electric field gradients (12 atoms, 1,521 k-points): 18 s on 16 vCPUs (Intel Xeon).", "r²SCAN single point with electric field gradients (12 atoms, 700 k-points): 14 s on 4 vCPUs (AMD EPYC).", "r²SCAN single point (12 atoms, 700 k-points): 23 s on 4 vCPUs (AMD EPYC).", "Together these used 7.3 vCPU-minutes."]}}